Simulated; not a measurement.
{"formula": "C14H14ClNO5", "space_group": "P2_1", "property": "relaxed structure and formation energy", "method": {"name": "r²SCAN+rVV10", "program": "dft", "known_error": "On molecular and organic crystals with hydrogen in our tests, none with a Hubbard U, it put 14 formation energies 0.1 eV per atom below their measured enthalpies, and made volumes 5% too small, on average. Its competing phases and elements may have used any of our builds. Put on one zero, their energies agreed within 0.13 meV per atom in nine of ten, but about one magnetic run in fifty ended in another state."}, "notes": ["The hull is built from a list of measured and predicted phases of these elements, in the same method. Most of those were relaxed by a learned potential and then loosely by DFT, which in a few left the potential's cell as it was.", "The formation energy leaves out zero-point energy, which matters with so much hydrogen.", "The cohesive energy is relative to free atoms, and not to free molecules.", "An organic compound can lie far above the hull and still keep, since its bonds change only over high barriers.", "The groups are judged by their atoms' distances, and leave out bonds to metals.", "A label such as C1 counts that element's sites, in the structure's order.", "The formation energy is relative to graphite, H₂ molecules, O₂ molecules, N₂ molecules and Cl₂ molecules.", "Our list of phases has no other structure of this formula, so none was compared.", "In a crystal of molecules, the gap in r²SCAN+rVV10 was typically 35 to 45% narrower than by G₀W₀ in our tests."], "structure": {"cell": {"a": 9.899, "b": 6.946, "c": 10.802, "beta": 115.74}, "sites": [["C", "2a", 0.0275, 0, 0.2162], ["C", "2a", 0.0204, 0.5779, 0.5908], ["C", "2a", 0.0456, 0.4901, 0.0588], ["C", "2a", 0.104, 0.976, 0.0353], ["C", "2a", 0.1231, 0.5067, 0.8769], ["C", "2a", 0.1407, 0.9827, 0.1745], ["C", "2a", 0.159, 0.5046, 0.0167], ["C", "2a", 0.1717, 0.6516, 0.6919], ["C", "2a", 0.2376, 0.5241, 0.821], ["C", "2a", 0.2797, 0.6731, 0.6266], ["C", "2a", 0.2785, 0.3286, 0.7799], ["C", "2a", 0.3262, 0.4782, 0.594], ["C", "2a", 0.3959, 0.3446, 0.7191], ["C", "2a", 0.4288, 0.1506, 0.6736], ["H", "2a", 0.1489, 0.7937, 0.7231], ["H", "2a", 0.1912, 0.9592, 0.0014], ["H", "2a", 0.1798, 0.2544, 0.7043], ["H", "2a", 0.2282, 0.76, 0.5336], ["H", "2a", 0.2569, 0.974, 0.2495], ["H", "2a", 0.229, 0.4052, 0.5152], ["H", "2a", 0.2748, 0.517, 0.0915], ["H", "2a", 0.3384, 0.5935, 0.8975], ["H", "2a", 0.3263, 0.0841, 0.5985], ["H", "2a", 0.3779, 0.752, 0.6989], ["H", "2a", 0.4088, 0.4951, 0.5527], ["H", "2a", 0.4819, 0.0532, 0.7606], ["H", "2a", 0.4744, 0.035, 0.1415], ["H", "2a", 0.5063, 0.1731, 0.6275], ["O", "2a", 0.0266, 0.081, 0.5327], ["O", "2a", 0.0719, 0.0064, 0.3569], ["O", "2a", 0.3156, 0.0218, 0.8743], ["O", "2a", 0.4144, 0.2591, 0.0144], ["O", "2a", 0.465, 0.9131, 0.1811], ["N", "2a", 0.3392, 0.1934, 0.8988], ["Cl", "2a", 0.0909, 0.495, 0.2335]], "relaxed_in": "r²SCAN+rVV10", "before_relaxation": {"source": "a measured one from the Crystallography Open Database", "space_group": "P2_1", "cell": {"a": 9.979, "b": 7.06, "c": 10.856, "beta": 115.15}, "sites": [["C", "2a", 0.0223, 0, 0.2166], ["C", "2a", 0.024, 0.5808, 0.5901], ["C", "2a", 0.0496, 0.4887, 0.055], ["C", "2a", 0.0975, 0.9753, 0.0361], ["C", "2a", 0.1259, 0.5058, 0.8734], ["C", "2a", 0.1339, 0.9829, 0.1743], ["C", "2a", 0.1614, 0.5025, 0.0126], ["C", "2a", 0.1741, 0.6522, 0.6898], ["C", "2a", 0.2394, 0.5246, 0.8168], ["C", "2a", 0.2803, 0.6738, 0.6231], ["C", "2a", 0.2816, 0.3333, 0.7754], ["C", "2a", 0.3272, 0.4825, 0.5902], ["C", "2a", 0.3955, 0.3502, 0.7131], ["C", "2a", 0.4292, 0.1595, 0.6681], ["H", "2a", 0.1592, 0.7808, 0.7205], ["H", "2a", 0.1724, 0.9612, 0.0046], ["H", "2a", 0.1894, 0.2749, 0.7054], ["H", "2a", 0.2317, 0.7483, 0.5383], ["H", "2a", 0.2344, 0.9764, 0.239], ["H", "2a", 0.2396, 0.4197, 0.5194], ["H", "2a", 0.2618, 0.5098, 0.0774], ["H", "2a", 0.3304, 0.5859, 0.8865], ["H", "2a", 0.3373, 0.1031, 0.6012], ["H", "2a", 0.3692, 0.7444, 0.6851], ["H", "2a", 0.4, 0.5032, 0.5518], ["H", "2a", 0.4732, 0.0755, 0.7471], ["H", "2a", 0.4786, 0.0241, 0.1584], ["H", "2a", 0.4987, 0.1768, 0.6269], ["O", "2a", 0.0223, 0.0853, 0.5314], ["O", "2a", 0.0671, 0.0081, 0.3572], ["O", "2a", 0.3134, 0.0336, 0.8742], ["O", "2a", 0.4201, 0.2675, 0.0081], ["O", "2a", 0.4658, 0.92, 0.1892], ["N", "2a", 0.3424, 0.2019, 0.8955], ["Cl", "2a", 0.0942, 0.4912, 0.2286]]}}, "values": {"formation_energy_eV_per_atom": -0.26, "energy_above_hull_meV_per_atom": 318, "cohesive_energy_eV_per_atom": 4.86, "band_gap_eV": 2.11, "gap_is_direct": true, "least_direct_gap_eV": 2.11, "density_g_per_cm3": 1.55, "volume_Å3_per_atom": 9.56, "magnetic_order": "none", "covalent_groups_of_non_metals_per_formula_unit": {"C14H14ClNO5": 1}, "dimensions_of_bonding": 0, "is_polar": true, "nearest_neighbours_Å": {"H–O": 0.97, "C–H": 1.08, "C–O": 1.21, "O–N": 1.22, "C–C": 1.38, "C–Cl": 1.74}, "neighbours": {"C1": "2 C at 1.38 and 1.39 Å and 1 O at 1.39 Å", "C2": "2 O at 1.21 and 1.36 Å (117° apart) and 1 C at 1.51 Å", "C3": "2 C at 1.39 Å (122° apart) and 1 Cl at 1.74 Å", "C4, C6 and C7": "1 H at 1.08 Å and 2 C at 1.38 to 1.39 Å (C–C–C 119 to 120°)", "C5": "3 C (2 at 1.39 and 1 at 1.50 Å)", "C8 and C9": "1 H at 1.09 to 1.10 Å and 3 C at 1.50 to 1.54 Å", "C10 and C12": "2 H at 1.09 Å (107° apart) and 2 C at 1.52 to 1.53 Å (C–C–C 111 to 114°)", "C11": "1 H at 1.09 Å, 1 N at 1.49 Å and 2 C at 1.54 and 1.57 Å", "C13": "1 O at 1.41 Å and 3 C (1 at 1.52, 1 at 1.53 and 1 at 1.57 Å)", "C14": "3 H at 1.09 Å and 1 C at 1.52 Å", "H1, H2, H3, H4, H5, H6, H7, H8, H9, H10, H11, H12 and H14": "1 C at 1.08 to 1.10 Å", "H13": "1 O at 0.97 Å, facing 1 O at 1.99 Å (O–H···O 158°)", "O1": "1 C at 1.21 Å", "O2": "2 C at 1.36 and 1.39 Å (121° apart)", "O3 and O4": "1 N at 1.22 to 1.23 Å", "O5": "1 H at 0.97 Å and 1 C at 1.41 Å", "N": "2 O at 1.22 and 1.23 Å (124° apart) and 1 C at 1.49 Å", "Cl": "1 C at 1.74 Å"}, "lowest_mixture_of_other_formulas": [{"formula": "H2O", "space_group": "R-3", "share_of_atoms": 0.429, "formation_energy_eV_per_atom": -1.067, "structure_is_from": "the Materials Project"}, {"formula": "C", "share_of_atoms": 0.4}, {"formula": "NH4Cl", "space_group": "P-43m", "share_of_atoms": 0.171, "formation_energy_eV_per_atom": -0.706, "structure_is_from": "the Materials Project"}], "energy_above_that_mixture_meV_per_atom": 318}, "measured": ["Measured at 150 K: a = 9.979 Å, b = 7.060 Å, c = 10.856 Å and β = 115.15° (Hsieh et al., The Journal of organic chemistry, 2017; COD 4033098). The relaxed volume is 3.4% smaller. In the measured cell, the relaxed fractional coordinates put every atom but H within 0.12 Å of its measured place, and every H within 0.21 Å. A measured place of H is often rough, above all where it was found with X-rays, which hardly see H and put it too near the atom that it is bonded to."], "notes_on_the_results": {"notes": ["DFT reaches this structure both by itself and after a learned potential has taken the relaxation's first steps. No distortion of lower symmetry was looked for, except any that an order of spins or orbitals brings, so the crystal may be unstable against one.", "The strongest bonds, judged by their lengths, form separate C₁₄H₁₄O₅NCl groups, and the shortest contact between those is H–O at 1.99 Å. Between atoms other than H it is O–O at 2.91 Å.", "No moments survive from a start with parallel spins.", "The band gap is direct, at Γ. The valence bands are as high at the zone-boundary point k = (0.5, 0, 0), to within 0.01 eV. Here k is in the reciprocal axes of the conventional cell."]}, "run_times": {"relaxation_and_ground_state": ["The learned potential PET-MAD, first guess at the structure, which DFT may not use (70 atoms): 33 s on 4 vCPUs (Intel Xeon).", "r²SCAN+rVV10 single point, 2 runs (70 atoms, 18 k-points, spin-polarised): 18 to 26 s each on 16 vCPUs (AMD EPYC).", "r²SCAN+rVV10 relaxation, 3 runs (70 atoms): from 23 s (12 k-points, 11 steps) to 46 s (18 k-points, 13 steps) on 16 vCPUs (AMD EPYC), summing to 97 s.", "r²SCAN+rVV10 single point with band energies, 2 runs (70 atoms, 18 k-points): 19 s (bands at 22 k-points) and 28 s (bands at 57 k-points) on 16 vCPUs (AMD EPYC).", "Together these used 52 vCPU-minutes."]}}